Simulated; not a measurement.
{"formula": "SnS2O6F2", "space_group": "P2_1/c", "property": "large polarons", "method": {"name": "r²SCAN+rVV10, by Fröhlich's model and Feynman's solution of it, from the band masses, the Born charges and the vibrations at Γ, with the response to a field in r²SCAN", "program": "dft", "known_error": "In our tests on six simple semiconductors and halides, the electrons' coupling lay within 20% of the value that follows from measurements in five (listed by Devreese, arXiv:cond-mat/0004497) and was half of it in CuCl (whose measured phonon we took from memory), and holes, edges of d or f bands and compounds of Pb, Bi or Po weren't tested."}, "notes": ["Spin–orbit coupling is left out. Where an edge is made of the levels of Sn, other than s levels, it can change that carrier's mass severalfold, and the other values change with the mass.", "Masses are in electron masses, at the polar phonons' energy from each band edge, and α is the Fröhlich coupling. The model leaves out short-range forces, which can trap a carrier whatever its α.", "Here k is in the reciprocal vectors of the cell that is given.", "The remaining notes are on the crystal's structure and ground state.", "The gap in r²SCAN+rVV10 is typically 20 to 30% too narrow, by our tests."], "caution": "Some of these results are doubtful; see the notes after them.", "structure": {"cell": {"a": 5.161, "b": 9.409, "c": 13.729, "beta": 111.14}, "sites": [["Sn", "4e", 0.011, 0.1982, 0.1669], ["S", "4e", 0.1571, 0.1855, 0.9302], ["S", "4e", 0.4556, 0.0066, 0.6885], ["O", "4e", -0.026, 0.0654, 0.9005], ["O", "4e", 0.1113, 0.2052, 0.3512], ["O", "4e", 0.2022, 0.2435, 0.033], ["O", "4e", 0.2454, 0.0886, 0.7116], ["O", "4e", 0.3236, 0.584, 0.8259], ["O", "4e", 0.461, 0.1168, 0.2421], ["F", "4e", 0.2925, 0.5617, 0.0795], ["F", "4e", 0.4531, 0.1251, 0.9425]], "relaxed_in": "r²SCAN+rVV10", "starting_structure": "a measured one from the Crystallography Open Database"}, "values": {"electron_frohlich_coupling": 6.12, "electron_polaron_binding_meV": null, "electron_polaron_mass_m_e": null, "hole_frohlich_coupling": 8.26, "hole_polaron_binding_meV": null, "hole_polaron_mass_m_e": null, "mean_longitudinal_polar_phonon_meV": 36}, "ground_state": {"method": "r²SCAN+rVV10", "program": "dft", "energy_above_hull_meV_per_atom": 47, "magnetic_order": "none"}, "notes_on_the_results": {"notes": ["ε∞ is 2.76 and ε₀ is 11.3, and 1/ε∞ − 1/ε₀, as a mean over directions, is 0.270. The longitudinal polar modes that screen most lie between 16 and 159 meV. One mean stands for them only roughly.", "Electrons, at the zone-boundary point k = (0, 0.5, 0): the conductivity mass is 1.2, and α uses ⟨√m⟩² = 1.1, over 2 bands. Summed over the polar modes, α is 6.12, and with a mean phonon of 36 meV the length √(ħ/2mω) is 9.5 Å. The polaron is bound by 251 meV, and its mass is 9.9. The bands' mixing, which is left out, would make the polaron heavier. The polaron's binding and mass count as no value, since so strongly coupled a carrier may well trap itself and hop, which a large polaron's model doesn't describe.", "Holes, at the zone-boundary point k = (0.5, 0, 0): the conductivity mass is 1.7, and α uses ⟨√m⟩² = 2.1. Summed over the polar modes, α is 8.26, and with a mean phonon of 37 meV the length √(ħ/2mω) is 7.0 Å. The polaron is bound by 370 meV, and its mass is 250. With the band's anisotropy, the coupling is taken to add to the polaron's mass as α = 10.49 would in a round band. By direction and band, the masses run from about 0.77 to 4.4 or more, so one mass stands for them only roughly. The polaron's binding and mass count as no value, since so strongly coupled a carrier may well trap itself and hop, which a large polaron's model doesn't describe. Another valley at Γ, 0.10 eV further from the gap, is left out.", "The remaining notes are on the crystal's structure and ground state.", "Its volume ends 5% smaller than in the measured structure from which it began. The calculation leaves out thermal and zero-point expansion."]}, "run_times": {"this_property": ["r²SCAN+rVV10 finite-difference Γ-point phonons with their ground state (44 atoms, 16 k-points): 5.8 min on 16 vCPUs (AMD EPYC).", "r²SCAN DFPT permittivity and Born charges with their ground state (44 atoms, 16 k-points, further k-points of its own for the field's response): 51 s on 16 vCPUs (AMD EPYC).", "r²SCAN+rVV10 single point with band energies, 5 runs (44 atoms, 16 k-points): from 12 s (bands at 5 k-points) to 44 s (bands at 105 k-points) on 16 vCPUs (AMD EPYC), summing to 2.0 min.", "Together these used 2.3 vCPU-hours."]}}